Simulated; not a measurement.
{"material": "amorphous Si₀.₈Ti₀.₂O₂ on monolayer MoSe₂", "family": "amorphous insulators on monolayer channels", "design": {"channel": "MoSe2", "host": "Si", "guest": "Ti", "share": 0.2, "nitrogen": 0}, "what": "band alignment of amorphous Si₀.₈Ti₀.₂O₂ and monolayer MoSe₂, as the mean of 12 stacks", "method": "A stack is periodic, with one perfect trigonal prismatic sheet of 12 formula units between the two faces of a film of the insulator. The film was melted and quenched alone by the learned potential PET-MAD, with every mass set to 25 u, and four hydrogens on each face, which extra anions balance (two H₂O in an oxide). Restraints kept it within 21 Å, the anions apart, and each hydrogen on an anion near its face. That potential, with D3's dispersion, laid the sheet on the film and set the stack's height. Then r²SCAN+rVV10 relaxed its atoms for up to about eight steps at Γ, and r²SCAN at one other k-point lined up the sheet and the film's middle by the potentials at their atoms. The insulator's edges are medians over 6 cells of the glass alone, which PET-MAD quenched and r²SCAN relaxed. They are from PBE0 with 1/ε∞ of exact exchange, in one snapshot of PET-MAD's zero-point and 300 K vibrations. The sheet is cut from the 2H crystal, as r²SCAN+rVV10 relaxes that. Its edges are the free sheet's in HSE06, each moved as spin–orbit coupling moves r²SCAN's. The code is our DFT code, but for the crystal, the spin–orbit shifts and the glass's ε∞, which are VASP's. VASP is version 6.6.1, in our patched build r9 for the channel, and its unpatched build for the permittivity. Stacks and cells of the glass are tested by their structures, with limits of our own, and those that fail are left out of the means. A stack fails if its film flew apart in the melt, if its film is polarised, if it holds a molecule of N₂, or if it partly crystallised. A cell of the glass fails for either of the last two reasons, and also counts as partly crystallised if neighbouring cations' bond-order vectors q₆ overlap by over 0.5 on average. One with a bond between two anions is also run in r²SCAN on 2×2×2 k-points, and fails unless it has a gap of at least 0.5 eV there. Any that fail several tests are counted under only one. The method's own check against measurements was made without these tests. A film counts as polarised if its ions' formal charges, such as −2 for O, add up to a dipole of over 15 e Å, or if its potential varies by over 1 eV with depth. That potential is r²SCAN's at the atoms, less the bulk glass's, averaged over each of six layers 3 Å deep, and without the part that the two surfaces share in the median of this design's films. The optical permittivity is from r²SCAN in VASP.", "check_against_measurements": {"summary": "This method failed its check, against 20 barriers for holes by photoemission on MoS₂ and WS₂ of one or more layers. A change of insulator was 1.31 eV off (root mean square), where 0.5 was allowed and predicting no change gives 1.28. The values were 1.0 eV off, and the worst, one each of TiO₂ and ZnO, 2.5 eV. Three changes of channel on silica were 0.95 eV off, against 0.57. Six conduction edges by internal photoemission were from 0.4 eV too low to 1.4 eV too high. These figures are from before hydrogen was tethered to the anions in the melt. The channel's gap, which the barrier for electrons subtracts, is unchecked, as are the density, the permittivity and the bonds.", "properties": {}}, "caveats": ["A stack has a gap if r²SCAN gives it over 0.3 eV at its one k-point. The others are averaged in, and the mean is unsound if they are the majority.", "By our own rule, a cell is partly crystallised if its cations' strongest Bragg peak is over half a perfect crystal's. Glassy ones have 0.15 to 0.4 of it, and some lie between.", "The hybrid's gaps of these glasses can miss those of real films by about 2 eV either way. Silica's is 9.9 eV against a measured 8.9 (Afanas'ev and Stesmans, 2000).", "The quick quench leaves defects in some films, such as molecules of water, or silicon with under four anions."], "caution": "Some of these results are doubtful; see the notes after them.", "percent_of_stacks_with_a_gap": 100.0, "channel_gap_ev": 1.799, "values": {"electron_barrier_ev": 1.491, "hole_barrier_ev": 4.467, "insulator_gap_ev": 7.757, "density_g_cm3": 2.36, "optical_permittivity": 2.444}, "standard_errors_of_sampling": {"electron_barrier_ev": 0.161, "hole_barrier_ev": 0.129, "insulator_gap_ev": 0.113, "density_g_cm3": 0.018, "optical_permittivity": 0.018}, "standard_deviation_between_stacks_ev": 0.246, "with_the_glass_edges_from": {"r2scan": {"electron_barrier_ev": 0.228, "hole_barrier_ev": 2.304}, "hse06": {"electron_barrier_ev": 0.732, "hole_barrier_ev": 3.118}, "dielectric_dependent_pbe0_at_rest": {"electron_barrier_ev": 1.748, "hole_barrier_ev": 4.614}}, "tests_of_the_structures": {"stacks": {"calculated": 16, "passed": 12, "polarised": 4}, "cells_of_the_glass": {"calculated": 6, "passed": 6}}, "estimate_for_four_sheets": {"how": "No such stack was calculated. Four free sheets' edges are placed by the potentials at their outermost sheet's atoms, in the monolayer's line-up. They are from a 6×6 k-mesh, which can widen the gap by about 0.1 eV.", "electron_barrier_ev": 1.53, "hole_barrier_ev": 4.688, "channel_gap_ev": 1.539}, "definitions": "The barrier for holes is the channel's valence edge less the insulator's, and that for electrons is the insulator's conduction edge less the channel's. By our own rule, the glass's valence edge passes over one filled level for every 20 anions, which in oxides usually puts it 0.2 to 0.7 eV under the highest, and with nitrogen can put it further. Its conduction edge passes over up to as many empty levels that are spread over fewer than ten atoms.", "notes_on_the_results": {"caveats": ["The barriers rest on the dipoles of the film's faces, which the potential and the assumed amount of hydrogen set, and the standard errors leave that out. The potential feels no long-range field, and nothing keeps a film unpolarised. So a stack's barriers are for the film's middle, between faces whose own can differ by up to 1 eV in the stacks that count. An insulator that is grown on a sheet may meet it quite differently, and its screening of the sheet's gap isn't included."]}, "run_times": ["r²SCAN and HSE06 on the channel in our DFT code, 2 runs (3 to 12 atoms): 10 to 58 s each on 16 vCPUs (AMD EPYC).", "melt, quench and vibrations of the glass with PET-MAD, 6 runs (120 atoms): 1,881 to 2,859 s each on 4 vCPUs (AMD EPYC).", "r²SCAN relaxation of the glass in our DFT code, 6 runs (120 atoms): 203 to 392 s each on 16 vCPUs (AMD EPYC).", "levels of the glass in our DFT code, once with HSE06 and twice with dielectric-dependent PBE0, 6 runs (120 atoms): 291 to 526 s each on 16 vCPUs (AMD EPYC, Intel Xeon).", "melt and quench of the film with PET-MAD, 16 runs (147 atoms): 1,664 to 4,268 s each on 4 vCPUs (AMD EPYC).", "relaxation of the sheet on the film with PET-MAD and D3, 16 runs (183 atoms): 338 to 1,310 s each on 4 vCPUs (AMD EPYC).", "r²SCAN+rVV10 relaxation of the stack in our DFT code, 16 runs (183 atoms): 90 to 190 s each on 16 vCPUs (AMD EPYC, Intel Xeon)."]}